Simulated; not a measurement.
{"formula": "Y2Pd2Si", "space_group": "C2/c", "property": "Bader charges", "method": {"name": "r²SCAN, with Bader's analysis of the density", "program": "our DFT code", "known_error": "In our tests on over 100 crystals, our DFT code's and VASP's mean charges of an element differed by 0.01 e in the median, and by about 0.3 e at most, in perchlorates, where our DFT code's match a calculation with all the electrons."}, "notes": ["A Bader charge is not an oxidation state: in a salt it's usually smaller, and in an alloy it also counts how the atoms share the space.", "Our own script averages the atoms' charges, and gives any maximum of the density on a bond between two like atoms of a non-metal or metalloid to those atoms.", "Electrons between the atoms, as in an electride, count as an atom's unless the density has a maximum there."], "values": {"mean_charges_e": {"Y": 1.66, "Pd": -1.21, "Si": -0.9}, "mean_basin_volumes_Å3": {"Y": 15.6, "Pd": 22.9, "Si": 22.5}}, "structure": {"cell": {"a": 9.534, "b": 5.906, "c": 7.444, "beta": 108.34}, "sites": [["Y", "8f", 0.1582, 0.1165, 0.1547], ["Pd", "8f", 0.1177, 0.378, 0.4771], ["Si", "4e", 0, 0.6975, 0.25]], "relaxed_in": "r²SCAN", "starting_structure": "a calculated one from the Alexandria database"}, "ground_state": {"method": "r²SCAN", "program": "our DFT code", "energy_above_hull_meV_per_atom": 74, "magnetic_order": "none"}, "run_times": {"this_property": ["Our DFT code, r²SCAN single point with Bader charges (10 atoms, 486 k-points): 11 s on 16 vCPUs (AMD EPYC)."]}}